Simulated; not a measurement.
{"formula": "Cu2Cr3TiS8", "space_group": "R-3m", "property": "magnetic moments under pressure", "method": {"name": "r²SCAN, from cells of slightly less and more volume with the shape and atoms relaxed, at 0 K", "program": "dft", "known_error": "In our tests of r²SCAN on three strongly magnetic metals, the net moment's fall with pressure was within 12% of the measured one in two of them, but three times too small in YFe₂, and in 29 crystals whose d ln m/d ln V was 1 or more, another meta-GGA found no magnetic order in half, and typically differed by a factor of two in the rest."}, "notes": ["The remaining notes are on the crystal's structure and ground state.", "Without a U, r²SCAN can turn an insulating sulfide or selenide with moments into a metal, as r²SCAN did GaV₄S₈ in our tests, though most such metals had no gap in HSE06 either.", "r²SCAN can give a metal moments that are too large, or that the real one lacks, and can choose the wrong order."], "structure": {"cell": {"a": 7.054, "c": 16.823}, "sites": [["Cu", "6c", 0, 0, 0.3755], ["Cr", "9d", 0.5, 0, 0.5], ["Ti", "3a", 0, 0, 0], ["S", "6c", 0, 0, 0.2418], ["S", "18h", 0.159, 0.841, 0.0864]], "relaxed_in": "r²SCAN", "starting_structure": "a calculated one, made by putting other elements into a structure from the Materials Project or the Crystallography Open Database and relaxing it with the learned potential PET-OMat"}, "values": {"log_moment_slope_with_log_volume": 0.57, "hydrostatic_bulk_modulus_GPa": 96.2}, "ground_state": {"method": "r²SCAN", "program": "dft", "energy_above_hull_meV_per_atom": 2, "magnetic_order": "ferromagnetic"}, "notes_on_the_results": {"notes": ["With 2% less and more volume (steps of 0.02 in ln V), and the shape and atoms relaxed, in the same magnetic order, the pressure changes by +2.01 and −1.84 GPa, which is a bulk modulus of 96.2 GPa. Each 1% of volume changes a by 0.30% and c by 0.39%.", "The integral of the spin density's size, which is 0.75 μB per atom, changes by −1.15% when squeezed and by +1.15% when stretched, so d ln m/d ln V is 0.57. The net moment changes by −0.011 and +0.009 μB per formula unit."]}, "run_times": {"this_property": ["r²SCAN relaxation in a fixed cell, 5 runs (14 atoms, 7×7×7 k-mesh, spin-polarised): from 17 s (1 step) to 32 s (4 steps) on 16 vCPUs (AMD EPYC), summing to 1.9 min."]}}